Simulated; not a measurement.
{"formula": "FeAuF6", "space_group": "R-3", "property": "refractive index and optical absorption", "method": {"name": "r²SCAN+U by independent particles, moved to HSE06's gap, without excitons, local fields, phonons or spin–orbit coupling", "program": "dft", "known_error": "We have no test on magnets, and in our tests on 54 other crystals with direct gaps over 1.2 eV, it missed the refractive index measured below the gap by 3% on average."}, "notes": ["In a magnet one shift for all transitions is crude, and those within an ion's own shell, which colour many such crystals, are missing. If p, d or f levels of Au form a band edge, spin–orbit coupling mixes them, which can brighten a weak or forbidden transition, though not one that parity forbids.", "Spin–orbit coupling, which is left out, narrows the band gap by an estimated 0.09 eV, and may move the onsets by as much.", "The onsets share the error of HSE06's gap. In our tests on 44 magnetic insulators of 3d metals, HSE06 missed the measured gap, mostly an edge of absorption, by 0.7 eV on average, and was usually too wide.", "Coordinates of k are in the reciprocal axes of the conventional cell.", "The remaining notes are on the crystal's structure and ground state.", "r²SCAN+U can choose the wrong magnetic order, or give one to a crystal that really has none."], "caution": "The crystal's structure or ground state is in some doubt; see the notes after the results.", "values": {"refractive_index_at_long_wavelengths": 1.84, "electronic_permittivity": 3.38, "refractive_index_at_589_nm": 1.92, "refractive_index_at_589_nm_by_polarisation": {"across c": 1.9, "along c": 1.96}, "birefringence_at_long_wavelengths": 0.047, "birefringence_at_589_nm": 0.057, "abbe_number": 13, "onset_of_direct_absorption_at_1_per_μm_eV": 3.76, "onset_above_band_gap_eV": 1.08, "onset_of_direct_absorption_at_10_per_μm_eV": 3.99, "direct_absorption_at_589_nm_per_μm": 0, "efficiency_of_an_ideal_solar_cell_0.5_μm_thick_by_direct_absorption_percent": 0.3}, "structure": {"cell": {"a": 5.136, "c": 14.135}, "sites": [["Fe", "3a", 0, 0, 0], ["Au", "3b", 0, 0, 0.5], ["F", "18f", 0.0168, 0.3735, 0.7457]], "relaxed_in": "r²SCAN+U (U = 2.5 eV on Fe)", "starting_structure": "a calculated one, made by putting other elements into a structure from the Materials Project or the Crystallography Open Database and relaxing it with the learned potential PET-OMat"}, "ground_state": {"method": "r²SCAN+U", "program": "dft", "energy_above_hull_meV_per_atom": 88, "magnetic_order": "ferrimagnetic"}, "notes_on_the_results": {"notes": ["Every transition is moved up by 1.46 eV, which makes the least direct gap 3.65 eV, as in HSE06. The band gap in HSE06 is 2.69 eV, and without a phonon or the flip of a spin nothing is absorbed between the two.", "The transition across r²SCAN+U's least direct gap, at the zone-boundary point k = (0, 0.5, 1), is forbidden or nearly so: its Kane energy 2|p|²/m is under 0.01 eV. No transition at that point up to 3.0 eV higher has a mean Kane energy of 1 eV.", "The polarisations' onsets lie close together: their spread, from where one reaches 1 per μm to where all do, is 0.01 eV.", "Up to 11 eV, the mean ε₂, smoothed by 0.1 eV, has peaks of 5.9 at 4.2 eV, 5.1 at 5.7 eV, 2.1 at 6.9 eV and 1.4 at 9.6 eV.", "Sunlight (AM1.5G) offers 4.1 mA/cm² above the band gap of 2.69 eV, of which a film 500 nm thick on a mirror, with no reflection at its front, absorbs 0.1 by direct transitions. With only the radiative loss of a perfect absorber with that gap, a film's efficiency would be 0.3%.", "The remaining notes are on the crystal's structure and ground state.", "The crystal has moments on Au, which has no U, and in our tests on such compounds the gap in r²SCAN+U was typically a third of HSE06's."]}, "run_times": {"this_property": ["HSE06 single point with band energies (8 atoms, 4×4×4 k-mesh, bands at 2 k-points, spin-polarised): 19 s on 16 vCPUs (AMD EPYC).", "r²SCAN+U single point with independent-particle optics (8 atoms, 432 k-points, 70 bands, k·p interpolation between the k-points, spin-polarised): 67 s on 4 vCPUs (AMD EPYC).", "r²SCAN+U single point with independent-particle optics (8 atoms, 432 k-points, 1 k-point for the optics, 17 empty bands, spin-polarised): 39 s on 4 vCPUs (AMD EPYC).", "Together these used 12 vCPU-minutes."]}}